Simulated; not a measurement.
{"formula": "CaIrZnIn", "space_group": "C2/m", "property": "Mössbauer parameters", "of": {"nucleus": "193Ir"}, "method": {"name": "r²SCAN", "program": "dft", "known_error": "These runs use's own PAW data, which differ from the ground state's."}, "notes": ["Spin–orbit coupling is left out, which can move the gradients at and beside Ir and In. In our tests it moved some heavy elements' by next to nothing, and Bi's in Bi₂Se₃ by over half."], "structure": {"cell": {"a": 10.542, "b": 4.178, "c": 7.592, "beta": 90.6}, "sites": [["Ca", "4i", 0.0635, 0, 0.2715], ["Ir", "4i", 0.2183, 0, 0.7383], ["Zn", "4i", 0.3315, 0, 0.4434], ["In", "4i", 0.3562, 0, 0.053]], "relaxed_in": "r²SCAN", "starting_structure": "a calculated one from the Open Quantum Materials Database"}, "values": {"sites": {"Ir": {"isomer_shift_mm_per_s": 0.58, "quadrupole_splitting_mm_per_s": -0.84, "Vzz_1e21_V_per_m2": -5.36, "asymmetry": 0.36, "Vzz_axis": "along c"}}}, "ground_state": {"method": "r²SCAN", "program": "dft", "energy_above_hull_meV_per_atom": 49, "magnetic_order": "none"}, "notes_on_the_results": {"notes": ["The parameters are for atoms at rest. Velocities are for the γ ray of 73 keV. The splitting has the sign of eQVzz, for the ground level's tabulated quadrupole moment Q of +751 mb (Stone, IAEA, INDC(NDS)-0833, 2021).", "By Löwdin's projections in the DFT code, Ir's d orbitals hold 8.45 electrons, and dxy + dx²−y² − (dxz + dyz)/2 − dz² is +0.06, with z along the axis of Vzz. These counts move charge from anions to cations, so they compare only between sites with like neighbours, and to about 0.03 electron. A positive imbalance makes Vzz more positive, but uneven p orbitals, which aren't counted, often outweigh it.", "The isomer shift is against Ir metal, from the density at the nucleus by a straight line that is fitted to the measured shifts of 7 sites. So few sites make the known error itself unsure, and five of them are complex ions, which we calculated in salts of our own choice."]}, "run_times": {"this_property": ["r²SCAN single point with electric field gradients (8 atoms, 2,400 k-points): 27 s on 16 vCPUs (Intel Xeon).", "r²SCAN single point with electric field gradients on a coarser k-mesh as a check (8 atoms, 1,296 k-points): 3.5 min on 4 vCPUs (Intel Xeon).", "r²SCAN single point (8 atoms, 540 k-points): 15 s on 16 vCPUs (AMD EPYC).", "Together these used 25 vCPU-minutes."]}}